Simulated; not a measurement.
{"series": "the reactions of one N vacancy (at N130, a vacancy of N) in a stack of SiO₂ on GaN(1-100), by the reagent", "what_changes": "the reagent", "about": "These values are gathered from the members' own records, and the series may have further members that aren't given here. A pair of members is compared in the methods that have both. The methods disagree on it if two put it in opposite orders, each by more than any stated margin, and it's otherwise too close to tell if one is within that margin. Signs are counted likewise. A percentage is null where the mean size is within the margin. Agreement between methods doesn't show that they're right.", "quantities": [{"quantity": "the barrier from the start, in eV", "methods_and_checks": ["Plane-wave PAW DFT, with waves that fade out about a cutoff of 510 eV and end at 561, the one k-point (¼, ¼, ¼) and 0.01 eV of Gaussian smearing. A learned potential proposed each route, and r²SCAN and HSE06 each relaxed its ends and its elastic band, unless a member's note says otherwise. The other hybrids are single points on HSE06's path, and the other functionals on r²SCAN's. Each member has its own lowest route, so the partner atoms can differ, as well as what the series changes. A route has a start and an end. Each is this route's own local minimum, with the reactants or the products side by side, and their lowest form can lie well under it. Against 10 measured activation energies of H₂'s reaction with dangling bonds and of the H's loss, with zero-point terms, HSE06 was 0.35 eV off on average (16% of their size). That missed our marks, but beat predicting no change between like cases. The others' mean misses were: HISS 0.36 eV (17%), r²SCAN 0.39 eV (18%). At the Si and Ge of a channel, its barriers counted from H₂ in the gas were on average 0.33 eV too low (21%), and its energies to free an H atom 0.48 eV too high (18%). Some of the measured barriers count from H₂ dissolved in the oxide, which could move that first error by 0.1 eV (6%) either way. Those are all in Si, SiGe, SiC or SiO₂, and no other material's, passivant's or step's energy was checked."], "members": [{"member": "H that leaves", "note": "The step is H in the N vacancy → the vacancy + H on a nearby anion, in a cell of charge +2. In r²SCAN an atom over 5 Å away moves by over 0.4 Å between the ends, so the energies may include a change in the stack itself.", "HSE06": 1.71, "HISS": 1.96, "r²SCAN": 1.7}, {"member": "H₂", "note": "The step is the N vacancy + H₂ → 2 H on its cations, in a cell of charge +1. In HSE06 and r²SCAN an atom over 5 Å away moves by over 0.4 Å between the ends, so the energies may include a change in the stack itself.", "HSE06": 0.09, "HISS": 0.15, "r²SCAN": 0.05}], "agreement": {"margin": 0.05, "all methods": {"on_each_member's_sign": {"agree": 1, "disagree": 0, "too_close_to_tell": 1}, "on_each_pair's_order": {"agree": 1, "disagree": 0}}, "HISS against HSE06": {"on_each_member's_sign": {"agree": 2, "disagree": 0}, "on_each_pair's_order": {"agree": 1, "disagree": 0}, "mean_difference": 0.155, "mean_absolute_difference_as_percent_of_the_mean_size": 17.2, "mean_absolute_difference_in_changes_between_members_as_percent_of_their_mean_size": 11.7}, "r²SCAN against HSE06": {"on_each_member's_sign": {"agree": 1, "disagree": 0, "too_close_to_tell": 1}, "on_each_pair's_order": {"agree": 1, "disagree": 0}, "mean_difference": -0.025, "mean_absolute_difference_as_percent_of_the_mean_size": 2.8, "mean_absolute_difference_in_changes_between_members_as_percent_of_their_mean_size": 1.9}}}, {"quantity": "the reverse barrier, in eV", "methods_and_checks": ["Plane-wave PAW DFT, with waves that fade out about a cutoff of 510 eV and end at 561, the one k-point (¼, ¼, ¼) and 0.01 eV of Gaussian smearing. A learned potential proposed each route, and r²SCAN and HSE06 each relaxed its ends and its elastic band, unless a member's note says otherwise. The other hybrids are single points on HSE06's path, and the other functionals on r²SCAN's. Each member has its own lowest route, so the partner atoms can differ, as well as what the series changes. A route has a start and an end. Each is this route's own local minimum, with the reactants or the products side by side, and their lowest form can lie well under it. Against 10 measured activation energies of H₂'s reaction with dangling bonds and of the H's loss, with zero-point terms, HSE06 was 0.35 eV off on average (16% of their size). That missed our marks, but beat predicting no change between like cases. The others' mean misses were: HISS 0.36 eV (17%), r²SCAN 0.39 eV (18%). At the Si and Ge of a channel, its barriers counted from H₂ in the gas were on average 0.33 eV too low (21%), and its energies to free an H atom 0.48 eV too high (18%). Some of the measured barriers count from H₂ dissolved in the oxide, which could move that first error by 0.1 eV (6%) either way. Those are all in Si, SiGe, SiC or SiO₂, and no other material's, passivant's or step's energy was checked."], "members": [{"member": "H that leaves", "note": "The step is H in the N vacancy → the vacancy + H on a nearby anion, in a cell of charge +2. In r²SCAN an atom over 5 Å away moves by over 0.4 Å between the ends, so the energies may include a change in the stack itself.", "HSE06": 1.71, "HISS": 1.85, "r²SCAN": 1.61}, {"member": "H₂", "note": "The step is the N vacancy + H₂ → 2 H on its cations, in a cell of charge +1. In HSE06 and r²SCAN an atom over 5 Å away moves by over 0.4 Å between the ends, so the energies may include a change in the stack itself.", "HSE06": 1.55, "HISS": 1.82, "r²SCAN": 1.52}], "agreement": {"margin": 0.05, "all methods": {"on_each_member's_sign": {"agree": 2, "disagree": 0}, "on_each_pair's_order": {"agree": 0, "disagree": 0, "too_close_to_tell": 1}}, "HISS against HSE06": {"on_each_member's_sign": {"agree": 2, "disagree": 0}, "on_each_pair's_order": {"agree": 0, "disagree": 0, "too_close_to_tell": 1}, "mean_difference": 0.205, "mean_absolute_difference_as_percent_of_the_mean_size": 12.6, "mean_absolute_difference_in_changes_between_members_as_percent_of_their_mean_size": 81.2}, "r²SCAN against HSE06": {"on_each_member's_sign": {"agree": 2, "disagree": 0}, "on_each_pair's_order": {"agree": 1, "disagree": 0}, "mean_difference": -0.065, "mean_absolute_difference_as_percent_of_the_mean_size": 4.0, "mean_absolute_difference_in_changes_between_members_as_percent_of_their_mean_size": 43.7}}}, {"quantity": "the reaction energy, in eV", "methods_and_checks": ["Plane-wave PAW DFT, with waves that fade out about a cutoff of 510 eV and end at 561, the one k-point (¼, ¼, ¼) and 0.01 eV of Gaussian smearing. A learned potential proposed each route, and r²SCAN and HSE06 each relaxed its ends and its elastic band, unless a member's note says otherwise. The other hybrids are single points on HSE06's path, and the other functionals on r²SCAN's. Each member has its own lowest route, so the partner atoms can differ, as well as what the series changes. A route has a start and an end. Each is this route's own local minimum, with the reactants or the products side by side, and their lowest form can lie well under it. Against 10 measured activation energies of H₂'s reaction with dangling bonds and of the H's loss, with zero-point terms, HSE06 was 0.35 eV off on average (16% of their size). That missed our marks, but beat predicting no change between like cases. The others' mean misses were: HISS 0.36 eV (17%), r²SCAN 0.39 eV (18%). At the Si and Ge of a channel, its barriers counted from H₂ in the gas were on average 0.33 eV too low (21%), and its energies to free an H atom 0.48 eV too high (18%). Some of the measured barriers count from H₂ dissolved in the oxide, which could move that first error by 0.1 eV (6%) either way. Those are all in Si, SiGe, SiC or SiO₂, and no other material's, passivant's or step's energy was checked."], "members": [{"member": "H that leaves", "note": "The step is H in the N vacancy → the vacancy + H on a nearby anion, in a cell of charge +2. In r²SCAN an atom over 5 Å away moves by over 0.4 Å between the ends, so the energies may include a change in the stack itself.", "HSE06": -0.01, "HISS": 0.11, "r²SCAN": 0.09}, {"member": "H₂", "note": "The step is the N vacancy + H₂ → 2 H on its cations, in a cell of charge +1. In HSE06 and r²SCAN an atom over 5 Å away moves by over 0.4 Å between the ends, so the energies may include a change in the stack itself.", "HSE06": -1.46, "HISS": -1.67, "r²SCAN": -1.47}], "agreement": {"margin": 0.05, "all methods": {"on_each_member's_sign": {"agree": 1, "disagree": 0, "too_close_to_tell": 1}, "on_each_pair's_order": {"agree": 1, "disagree": 0}}, "HISS against HSE06": {"on_each_member's_sign": {"agree": 1, "disagree": 0, "too_close_to_tell": 1}, "on_each_pair's_order": {"agree": 1, "disagree": 0}, "mean_difference": -0.045, "mean_absolute_difference_as_percent_of_the_mean_size": 22.4, "mean_absolute_difference_in_changes_between_members_as_percent_of_their_mean_size": 22.8}, "r²SCAN against HSE06": {"on_each_member's_sign": {"agree": 1, "disagree": 0, "too_close_to_tell": 1}, "on_each_pair's_order": {"agree": 1, "disagree": 0}, "mean_difference": 0.045, "mean_absolute_difference_as_percent_of_the_mean_size": 7.5, "mean_absolute_difference_in_changes_between_members_as_percent_of_their_mean_size": 7.6}}}]}